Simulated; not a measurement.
{"formula": "RbSrInTe3", "space_group": "Cmcm", "property": "electric field gradients and quadrupole couplings", "method": {"name": "r²SCAN+rVV10", "program": "dft", "known_error": "In our tests on 74 crystals, 83 quadrupole couplings of various elements lay typically 10% from the measured ones, and within 25% four times in five, though small ones can be far off."}, "notes": ["The gradients are for atoms at rest. Vzz is the tensor's principal value of largest size. A coupling is the size of eQVzz/h, for the isotope's tabulated quadrupole moment Q (Stone, IAEA, INDC(NDS)-0833, 2021). A site's number counts its element's sites in the structure's order.", "Spin–orbit coupling is left out, which can move the gradients at and beside In and Te. In our tests it moved some heavy elements' by next to nothing, and Bi's in Bi₂Se₃ by over half.", "The remaining notes are on the crystal's structure and ground state.", "Without spin–orbit coupling, a narrow gap in r²SCAN+rVV10 of a compound of Sb, Te, Hg or Tl can be too wide as well as too narrow.", "With spin–orbit coupling a gap in r²SCAN+rVV10 is usually too narrow, so it needn't be nearer the real one than the gap without."], "caution": "Some of these results are doubtful; see the notes after them.", "values": {"sites": {"Rb": {"Vzz_1e21_V_per_m2": 1.24, "asymmetry": 0.15, "isotope": "87Rb", "quadrupole_coupling_size_MHz": 3.99, "highest_NQR_line_MHz": 2.0}, "Sr": {"Vzz_1e21_V_per_m2": 2.87, "asymmetry": 0.3, "isotope": "87Sr", "quadrupole_coupling_size_MHz": 21.2, "highest_NQR_line_MHz": 3.5}, "In": {"Vzz_1e21_V_per_m2": -11.6, "asymmetry": 0.46, "Vzz_axis": "along c", "isotope": "115In", "quadrupole_coupling_size_MHz": 216, "highest_NQR_line_MHz": 35.4}, "Te1": {"Vzz_1e21_V_per_m2": -30.7, "asymmetry": 0.89}, "Te2": {"Vzz_1e21_V_per_m2": 46.0, "asymmetry": 0.1}}}, "structure": {"cell": {"a": 4.628, "b": 16.003, "c": 12.654}, "sites": [["Rb", "4c", 0, 0.2543, 0.25], ["Sr", "4a", 0, 0, 0], ["In", "4c", 0, 0.5457, 0.25], ["Te", "4c", 0, 0.9338, 0.25], ["Te", "8f", 0, 0.3608, 0.5677]], "relaxed_in": "r²SCAN+rVV10", "starting_structure": "a calculated one from the Open Quantum Materials Database"}, "ground_state": {"method": "r²SCAN+rVV10", "program": "dft", "energy_above_hull_meV_per_atom": 47, "magnetic_order": "none"}, "notes_on_the_results": {"notes": ["By Löwdin's projections, In's p orbital along the axis of Vzz holds 0.66 electrons, and the two across it 0.58 each on average. These counts move charge from anions to cations, so they compare only between sites with like neighbours, and to about 0.03 electron. In our tests an imbalance of under 0.2 electron followed the gradient poorly.", "Where the asymmetry is near 1, Vzz's sign and axis say little."]}, "run_times": {"this_property": ["r²SCAN+rVV10 single point with electric field gradients (12 atoms, 96 k-points): 49 s on 4 vCPUs (Intel Xeon).", "r²SCAN+rVV10 single point (12 atoms, 96 k-points): 62 s on 4 vCPUs (Intel Xeon).", "Together these used 7.4 vCPU-minutes."]}}